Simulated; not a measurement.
{"formula": "CaYPd5Si2", "space_group": "P4/mmm", "property": "relaxed structure and formation energy", "method": {"name": "r²SCAN", "program": "dft", "known_error": "On alloys and other crystals with few anions or none in our tests, it missed measured formation enthalpies by 0.05 eV per atom and volumes by 1.5% on average. Its competing phases and elements may have used any of our builds. Put on one zero, their energies agreed within 0.13 meV per atom in nine of ten, but about one magnetic run in fifty ended in another state."}, "notes": ["A learned potential took the relaxation's first steps, and DFT finished it. No distortion of lower symmetry was looked for, except any that an order of spins or orbitals brings, so the crystal may be unstable against one.", "The hull is built from a list of measured and predicted phases of these elements, in the same method. Most of those were relaxed by a learned potential and then loosely by DFT, which in a few left the potential's cell as it was.", "In our tests the cohesive energies of 22 transition metals missed by 0.4 eV per atom on average, and a compound carries its elements' errors in proportion.", "The states at the Fermi level are averaged over about 0.1 eV.", "A label such as Pd1 counts that element's sites, in the structure's order.", "Our list of phases has no other structure of this formula, so none was compared."], "structure": {"cell": {"a": 4.166, "c": 8.861}, "sites": [["Ca", "1a", 0, 0, 0], ["Y", "1b", 0, 0, 0.5], ["Pd", "1c", 0.5, 0.5, 0], ["Pd", "4i", 0, 0.5, 0.2348], ["Si", "2h", 0.5, 0.5, 0.366]], "relaxed_in": "r²SCAN", "before_relaxation": {"source": "a calculated one from the Alexandria database", "space_group": "P4/mmm", "cell": {"a": 4.2, "c": 8.911}, "sites": [["Ca", "1a", 0, 0, 0], ["Y", "1b", 0, 0, 0.5], ["Pd", "1c", 0.5, 0.5, 0], ["Pd", "4i", 0, 0.5, 0.2357], ["Si", "2h", 0.5, 0.5, 0.3671]]}}, "values": {"formation_energy_eV_per_atom": -0.857, "energy_above_hull_meV_per_atom": 43, "cohesive_energy_eV_per_atom": 4.86, "band_gap_eV": 0.0, "states_at_fermi_level_per_eV_per_atom": 0.48, "unenhanced_sommerfeld_coefficient_mJ_per_K2_per_mol_of_atoms": 1.14, "density_g_per_cm3": 7.75, "volume_Å3_per_atom": 17.09, "magnetic_order": "none", "dimensions_of_bonding": 3, "is_polar": false, "nearest_neighbours_Å": {"Si–Si": 2.38, "Pd–Si": 2.39, "Ca–Pd": 2.94, "Pd–Pd": 2.94, "Y–Pd": 3.14}, "neighbours": {"Ca": "12 Pd (8 at 2.94 and 4 at 2.95 Å) [cuboctahedron]", "Y": "8 Pd at 3.14 Å and 8 Si at 3.18 Å", "Pd1": "8 Pd at 2.94 Å and 4 Ca at 2.95 Å", "Pd2": "2 Si at 2.39 Å (122° apart), 2 Ca at 2.94 Å, 6 Pd (2 at 2.94 and 4 at 2.95 Å) and 2 Y at 3.14 Å", "Si": "1 Si at 2.38 Å, 4 Pd at 2.39 Å and 4 Y at 3.18 Å"}, "lowest_mixture_of_other_formulas": [{"formula": "CaPd2Si", "space_group": "Pnma", "share_of_atoms": 0.444, "formation_energy_eV_per_atom": -0.846, "structure_is_from": "OQMD"}, {"formula": "Y2Pd5Si2", "space_group": "P4/mmm", "share_of_atoms": 0.379, "formation_energy_eV_per_atom": -0.974, "structure_is_from": "Alexandria"}, {"formula": "Y3Pd20Si6", "space_group": "Fm-3m", "share_of_atoms": 0.111, "formation_energy_eV_per_atom": -0.834, "structure_is_by_analogy": true}, {"formula": "Y4Pd12Si", "space_group": "Im-3m", "share_of_atoms": 0.065, "formation_energy_eV_per_atom": -0.943, "structure_is_by_analogy": true}], "energy_above_that_mixture_meV_per_atom": 43}, "notes_on_the_results": {"notes": ["The formation energy is relative to fcc Ca, hcp Y (ferromagnetic in r²SCAN, unlike the real metal; the moments lower that metal by about 40 meV per Y atom), fcc Pd (ferromagnetic in r²SCAN, unlike the real metal; the moments lower that metal by about 10 meV per Pd atom) and diamond Si.", "No lower state came from starting with parallel spins."]}, "run_times": {"relaxation_and_ground_state": ["The learned potential PET-MAD, first guess at the structure, which DFT may not use (9 atoms): 11 s on 4 vCPUs (AMD EPYC).", "r²SCAN single point, 5 runs (9 atoms): from 7 s (196 k-points, light settings) to 15 s (576 k-points) on 4 vCPUs (AMD EPYC), summing to 55 s.", "r²SCAN relaxation (9 atoms, 294 k-points, 6 steps): 17 s on 4 vCPUs (AMD EPYC).", "r²SCAN single point with band energies (9 atoms, 294 k-points, bands at 148 k-points): 11 s on 16 vCPUs (Intel Xeon).", "Together these used 8.5 vCPU-minutes."]}}